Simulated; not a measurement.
{"formula": "LuAu2", "space_group": "I4/mmm", "property": "electric field gradients and quadrupole couplings", "method": {"name": "r²SCAN", "program": "dft", "known_error": "These runs use's own PAW data, which differ from the ground state's."}, "notes": ["The gradients are for atoms at rest. Vzz is the tensor's principal value of largest size. A coupling is the size of eQVzz/h, for the isotope's tabulated quadrupole moment Q (Stone, IAEA, INDC(NDS)-0833, 2021).", "Spin–orbit coupling is left out, which can move the gradients at and beside Lu and Au. In our tests it moved some heavy elements' by next to nothing, and Bi's in Bi₂Se₃ by over half."], "caution": "Some of these results are doubtful; see the notes after them.", "values": {"sites": {"Lu": {"Vzz_1e21_V_per_m2": -0.94, "asymmetry": 0.0, "isotope": "175Lu", "quadrupole_coupling_size_MHz": 79.2, "highest_NQR_line_MHz": 17.0}, "Au": {"Vzz_1e21_V_per_m2": -13.6, "asymmetry": 0.0, "Vzz_axis": "along c (along its bonds to Au and Lu)", "isotope": "197Au", "quadrupole_coupling_size_MHz": 180, "highest_NQR_line_MHz": 90.2}}}, "structure": {"cell": {"a": 3.652, "c": 8.906}, "sites": [["Lu", "2a", 0, 0, 0], ["Au", "4e", 0, 0, 0.3356]], "relaxed_in": "r²SCAN", "starting_structure": "a calculated one from the Materials Project"}, "ground_state": {"method": "r²SCAN", "program": "dft", "energy_above_hull_meV_per_atom": 0, "magnetic_order": "none"}, "notes_on_the_results": {"notes": ["By Löwdin's projections in the DFT code, Au's d orbitals hold 9.61 electrons, and dxy + dx²−y² − (dxz + dyz)/2 − dz² is +0.02, with z along the axis of Vzz. These counts move charge from anions to cations, so they compare only between sites with like neighbours, and to about 0.03 electron. A positive imbalance makes Vzz more positive, but uneven p orbitals, which aren't counted, often outweigh it.", "The gradient at Au is less sure than the known error says. Those of linear gold(I) were 11 to 38% too small, and those of square-planar gold(III) up to 1.9 mm/s off, most of all where the measured one is near zero.", "At Lu, a coarser mesh of k-points may change the gradient by up to a quarter, or by 0.04 × 10²¹ V/m² where it is small."]}, "run_times": {"this_property": ["r²SCAN single point with electric field gradients (3 atoms, 18,432 k-points): 2.5 min on 4 vCPUs (Intel Xeon).", "r²SCAN single point with electric field gradients on a coarser k-mesh as a check (3 atoms, 6,561 k-points): 34 s on 4 vCPUs (Intel Xeon).", "r²SCAN single point (3 atoms, 3,888 k-points): 17 s on 4 vCPUs (AMD EPYC).", "Together these used 13 vCPU-minutes."]}}